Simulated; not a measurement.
{"formula": "Rb2Bi2US6", "space_group": "C2/m", "property": "band gap", "method": {"name": "HSE06, without phonons or spin–orbit coupling", "program": "dft", "known_error": "We have no test on such magnets, and in our tests on four magnetic dioxides of actinides HSE06 missed the measured gap by 0.3 eV on average."}, "notes": ["Whether the gap is direct is judged in the zone of the magnetic cell, which is twice as large as the crystal's primitive cell and folds its bands.", "Spin–orbit coupling, which is left out, may narrow this gap.", "In our tests on 266 insulators with bismuth, it took 0.45 eV off the gap in the median, and up to 1.7.", "HSE06 with spin–orbit coupling isn't set up here for magnets.", "The remaining notes are on the crystal's structure and ground state.", "A partly filled 5f shell has several states in r²SCAN, and a calculation can end in one that is up to 0.1 eV per atom above the lowest, with another gap and another ranking of the magnetic orders.", "The ground state's moments on uranium are the spins alone, without the orbital moments that spin–orbit coupling brings. The real moments on uranium, and their order, may be quite different, or they may vanish.", "r²SCAN puts the filled 5f levels of uranium too high and the empty ones too low, so the real gap may be much wider than r²SCAN's.", "The ground state's two gaps alone don't show whether spin–orbit coupling has inverted the bands.", "r²SCAN+rVV10 can choose the wrong magnetic order, or give one to a crystal that really has none."], "values": {"band_gap_eV": 2.69, "gap_type": "direct", "least_direct_gap_eV": 2.69, "band_gap_with_spin_orbit_eV": null}, "structure": {"cell": {"a": 7.08, "b": 12.184, "c": 8.125, "beta": 107.36}, "sites": [["Rb", "4g", 0, 0.1708, 0], ["Bi", "4h", 0, 0.3319, 0.5], ["U", "2c", 0, 0, 0.5], ["S", "4i", 0.253, 0, 0.3068], ["S", "8j", 0.2293, 0.1618, 0.6953]], "relaxed_in": "r²SCAN+rVV10", "starting_structure": "a calculated one from the Alexandria database"}, "ground_state": {"method": "r²SCAN+rVV10", "program": "dft", "energy_above_hull_meV_per_atom": 0, "band_gap_eV": 1.07, "band_gap_with_spin_orbit_eV": 0.67, "magnetic_order": "antiferromagnetic"}, "notes_on_the_results": {"notes": ["The remaining notes are on the crystal's structure and ground state.", "The spins lie 7.0 Å or more apart and hardly couple, so they would be paramagnetic at all but the lowest temperatures."]}, "run_times": {"this_property": ["HSE06 single point with band energies, with its SCF unconverged (22 atoms, 12 k-points, bands at 5 k-points, spin-polarised): 1.8 min on 32 vCPUs (Intel Xeon).", "HSE06 single point with band energies, 2 runs (22 atoms, 12 k-points, bands at 5 k-points, spin-polarised): 20 to 24 min each on 32 vCPUs (Intel Xeon).", "PBEsol+U single point, with its SCF unconverged (22 atoms, 4 k-points, spin-polarised): 2.5 min on 4 vCPUs (Intel Xeon).", "PBEsol+U single point, 2 runs (22 atoms, 4 k-points, spin-polarised): 24 s to 4.5 min each on 4 vCPUs (Intel Xeon).", "PBEsol+U search for the lowest filling of the orbitals (22 atoms, 4 k-points, spin-polarised, light settings): 2.9 min on 4 vCPUs (Intel Xeon).", "Together these used 25 vCPU-hours."]}}